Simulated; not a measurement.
{"formula": "Pd3Te4", "space_group": "R-3m", "property": "optical response and colour of a metal", "method": {"name": "r²SCAN+rVV10", "program": "dft", "known_error": "In our tests on 21 metals, its reflectance near 633 nm missed the measured one by 4 percentage points in the median, but by 19 to 28 in copper, TiN and AuAl₂, and in an earlier test by 38 in VN."}, "notes": ["The spectrum is that of independent particles, without local fields or spin–orbit coupling. The free electrons' damping isn't calculated, but taken as 0.1 eV. The transitions between bands are smeared by 0.1 eV, and their lifetimes, which would smooth peaks and dips, are left out.", "A reflectance is a flat surface's at normal incidence, and the colour is that of its mirror reflection in daylight. They and ε are means over polarisations. The film is free-standing and has that mean ε, and the sunlight is AM1.5G. The sphere is far smaller than the wavelength, and a value for a range is a mean over photon energy.", "Local fields would change ε most for light polarised perpendicular to its layers.", "The lowest plasmon is taken as the first energy at which ε₁ rises through zero with an ε₂ under 2, or under 5 if that zero is sharp. The strongest peak of energy loss can lie far higher. Over 8 eV ε₁ often grazes zero, so the plasmon can be many eV wide, and another zero could have counted. Its energy hasn't been tested against measurement."], "caution": "The crystal's structure or ground state is in some doubt; see the notes after the results.", "values": {"unscreened_plasma_energy_of_free_electrons_eV": 5.08, "least_unscreened_plasma_energy_over_polarisations_eV": 3.95, "polarisation_of_plasmon_and_onset": "across c", "lowest_plasmon_eV": 17.28, "interband_onset_eV": null, "reflectance_percent": {"450 nm": 67, "550 nm": 72, "633 nm": 75, "650 nm": 76}, "permittivity_at_633_nm": {"ε1": -18, "ε2": 17}, "interband_ε2": {"0.5 eV": 69, "0.75 eV": 73, "1 eV": 60, "1.25 eV": 46, "1.5 eV": 35, "2 eV": 16, "3 eV": 6.5, "5 eV": 4.7}, "plasmonic_quality_−ε1/ε2_at_633_nm": 1.1, "colour_CIELAB": {"L*": 88, "a*": 0, "b*": 5, "C*": 5}, "sunlight_absorbed_by_an_opaque_piece_percent": 27, "daylight_through_a_10_nm_film_percent": 26, "width_of_hyperbolic_range_eV": 0.0, "absorption_of_a_small_sphere_in_water_um2_per_um3": {"400 to 700 nm": 19, "700 to 1350 nm": 2.8}, "mean_interband_ε2_from_800_to_2500_nm": 57}, "structure": {"cell": {"a": 4.025, "c": 34.811}, "sites": [["Pd", "3a", 0, 0, 0], ["Pd", "6c", 0, 0, 0.147], ["Te", "6c", 0, 0, 0.2939], ["Te", "6c", 0, 0, 0.4454]], "relaxed_in": "r²SCAN+rVV10", "starting_structure": "a guess, made by putting other elements into another crystal's structure, and relaxing or resizing it with learned potentials"}, "ground_state": {"method": "r²SCAN+rVV10", "program": "dft", "energy_above_hull_meV_per_atom": 32, "magnetic_order": "none"}, "notes_on_the_results": {"notes": ["The free electrons' plasma energy is 5.08 eV (5.6 across c and 4.0 along c). The plasmon is given for light polarised across c, where the crystal conducts best. That polarisation's ε₁ first rises through zero at 4.69 eV, but with an ε₂ of 3.5 that is too damped to count as a plasmon. With such a loss a zero counts only if its width is under a fifth of its energy, and this one's width is 1.43 eV. The lowest zero that is sharp, or has little loss, is the plasmon at 17.28 eV.", "Up to 8 eV, the mean ε₂ of the transitions between bands has a local peak of 5.9 at 5.8 eV. For light polarised across c, the ε₂ of the transitions between bands is already over 1 at 0.3 eV, the lowest energy that is looked at, so no onset is given. A clear window, in which it stays under 1 just above the plasmon, is looked for only where the plasmon lies under 5 eV.", "At 633 nm, depending on the polarisation, it reflects 77% across c and 73% along c, a contrast of 4 points.", "Between 0.5 and 5 eV, a small sphere of it in water absorbs with its most prominent peak at 3.91 eV, where its cross-section for each volume is 85 μm² per μm³ and ε is −2.5 + 4.5i for the polarisation that absorbs most. The sphere's plasmon needs ε₁ near −3.5 and a small ε₂.", "From 4.69 eV to 5.92 eV, ε₁ is negative for one polarisation and positive for another, and that is the widest of several such stretches. But to count as hyperbolic it has to be larger in size than ε₂ in both, and no such range is 0.05 eV wide. Within that stretch it comes nearest at 5.00 eV, where ε is 1.1 + 4.2i across c and −1.8 + 5.9i along c.", "The remaining notes are on the crystal's structure and ground state.", "Another structure of this formula, one built by analogy with a form of Ni₃Te₄, in space group C2/m, lies 20 meV per atom below the crystal."]}, "run_times": {"this_property": ["r²SCAN+rVV10 single point with independent-particle optics (7 atoms, 432 k-points, 61 empty bands): 49 min on 4 vCPUs (AMD EPYC)."]}}